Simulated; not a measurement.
{"formula": "CrMn2Pt9", "space_group": "P4/mmm", "property": "magnetocrystalline anisotropy and orbital moments", "method": {"name": "r²SCAN with spin–orbit coupling, in the projected form, by second variation, summed by tetrahedra", "program": "dft", "known_error": "On 20 ferromagnetic metals in our tests, given their measured structures and orders, it had the measured easy direction for 16 and the anisotropy constant within a factor of two for 10, but another order can reverse its sign. r²SCAN has no unique form for spins that can tilt. On 60 random magnets with small cells, in the DFT code but with smearing, older PAW data and coarser k-meshes, the spin–orbit part in its multicollinear form, which we trust less, differed from the projected form's by a median of 21%, and had the other sign for 6. In the projected form, second variation came within 10% of self-consistent runs for 56 of the 58 of those that had both."}, "notes": ["With so heavy an element, second variation can be a third off a self-consistent result.", "The anisotropy is for 0 K, and includes the dipolar energy. We haven't tested the orbital moments against measurements.", "An element's sites are numbered as they come in the structure.", "The remaining notes are on the crystal's structure and ground state.", "r²SCAN puts the magnetic metals Cr, Fe and Co too low in energy beside many of their compounds, so one that has been made can seem unstable, most of all where that element is among its competing phases.", "r²SCAN can give a metal moments that are too large, or that the real one lacks, and can choose the wrong order."], "caution": "The crystal's structure or ground state is in some doubt; see the notes after the results.", "values": {"anisotropy_constant_MJ_per_m3": -5.5, "anisotropy_energy_meV_per_magnetic_atom": -2.0, "easy_plane_at_right_angles_to": "c", "direction_is_clear_of_the_k_point_error": true, "orbital_moments_μB": {"spins along c": {"Cr": 0.097, "Mn": 0.029, "Pt1": -0.043, "Pt3": 0.007, "Pt4": -0.007}, "spins along a": {"Cr": 0.139, "Mn": 0.03, "Pt1": -0.021, "Pt3": 0.006, "Pt4": -0.015}}}, "structure": {"cell": {"a": 3.904, "c": 11.712}, "sites": [["Cr", "1a", 0, 0, 0], ["Mn", "2g", 0, 0, 0.3332], ["Pt", "1c", 0.5, 0.5, 0], ["Pt", "2e", 0, 0.5, 0.5], ["Pt", "2h", 0.5, 0.5, 0.3328], ["Pt", "4i", 0, 0.5, 0.1647]], "relaxed_in": "r²SCAN", "starting_structure": "a calculated one from the Alexandria database"}, "ground_state": {"method": "r²SCAN", "program": "dft", "energy_above_hull_meV_per_atom": 3, "magnetic_order": "antiferromagnetic", "kind_of_order_is_decided_in_this_method": false}, "notes_on_the_results": {"notes": ["In the calculated order, spins are opposed in 1/5 of the Mn–Mn pairs at 3.90 Å and in none of the Cr–Mn pairs at 5.52 Å. The real crystal's pattern can be another.", "Spin–orbit coupling is added to the collinear state by second variation. In r²SCAN the spin moments within atomic spheres are Cr ±2.98, Mn ±4.11, Pt1 ±0.13, Pt3 ±0.14, Pt4 ±0.11 μB. The magnetic atoms are taken to be those of Cr and Mn.", "The spins lie in the plane at right angles to c. Along c they cost 2.04 meV per magnetic atom more, so K = −5.50 MJ/m³, to within about 0.77 from the k-points and how they are summed.", "In meV per magnetic atom, the energy along a less that along c is made of −1.37 from spin–orbit coupling in second variation with smearing, −0.57 from removing the smearing and −0.10 from the dipolar fields between the atoms (without a sample's shape). Half the change in each element's spin–orbit energy is Cr +0.17, Mn +0.04, Pt −1.17. That splits what two elements cause together equally between them, and would add up to the first part if second order were exact.", "Orbital moments are means over a site's atoms, projected on orthogonalised (Löwdin) atomic orbitals, in second variation, and positive where parallel to the atom's spin.", "The dipolar part is summed over the spin density of the run without spin–orbit coupling. It leaves out each atom's field on itself, taking an atom to be all the points that lie nearest to it.", "In its projected form, r²SCAN sees the spin density only along the direction that is being tested, so a tilt of the spins away from that direction has no exchange field.", "The finest k-mesh has 2,700 points. The directions' energies are summed on it by tetrahedra, which have no smearing but converge more slowly with the k-mesh. The density, the spin and orbital moments and the elements' shares have a Gaussian smearing of 0.1 eV. The PAW data and the cutoff, of 627 eV, are the defaults of the DFT code.", "The remaining notes are on the crystal's structure and ground state.", "The magnetic order is undecided, since the lowest states are too close to rank with confidence."]}, "run_times": {"this_property": ["r²SCAN single point (24 atoms, 100 k-points, spin-polarised): 62 s on 8 vCPUs (Intel Xeon).", "NumPy and SciPy, dipolar sum over the spin density: 15 s on 8 vCPUs (Intel Xeon).", "r²SCAN single point with force-theorem magnetic anisotropy, continued from the converged state, 3 runs (24 atoms, 100 k-points, spin-polarised): from 3.2 min to 18 min (2,700-point k-mesh for the non-self-consistent bands) on 8 vCPUs (Intel Xeon), summing to 30 min.", "Together these used 4.2 vCPU-hours."]}}